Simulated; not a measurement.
{"formula": "Cs2AgBiCl6", "space_group": "Fm-3m", "property": "the gap and the moments in a hybrid functional", "method": {"name": "a hybrid functional, starting from the crystal as relaxed in r²SCAN+rVV10", "program": "dft", "settings": {"hybrid": "PBE0"}, "run_in": "PBE0", "as_run": ["The DFT code calculated the crystal as relaxed in r²SCAN+rVV10, with no atom moved, in PBE0, which has 25% exact exchange at every range, with the rest of exchange and correlation from PBE."], "in_general": "Bands and any moments are made self-consistent in the hybrid from the ground state's magnetic order, with atoms held and without spin–orbit coupling. The less a crystal screens, the more exact exchange it needs. In our tests against 125 nonmagnetic solids' measured gaps, HSE06 was mostly nearer where PBE0 gave under 5 eV, which averaged 0.5 too wide. PBE0 was nearer above. Beyond 6.5 eV both fell short. The DFT code gives the levels and the moments, and our own scripts find the band edges among them.", "caveats": ["Spin–orbit coupling, which is left out, may narrow this gap. In our tests on 266 insulators with bismuth, pooled over methods from PBE and r²SCAN to hybrids and G₀W₀, it took 0.45 eV off the gap in the median, and up to 1.7."]}, "notes": ["The DFT code calculated the crystal as relaxed in r²SCAN+rVV10, with no atom moved, in PBE0, which has 25% exact exchange at every range, with the rest of exchange and correlation from PBE."], "values": {"band_gap_by_PBE0_in_eV": 3.41}, "structure": {"cell": {"a": 10.719}, "sites": [["Cs", "8c", 0.25, 0.25, 0.25], ["Ag", "4a", 0, 0, 0], ["Bi", "4b", 0.5, 0.5, 0.5], ["Cl", "24e", 0.2486, 0, 0]], "relaxed_in": "r²SCAN+rVV10", "starting_structure": "a measured one from the Crystallography Open Database"}, "notes_on_the_results": {"notes": ["Band gap (PBE0): 3.41 eV, indirect, from X to L. The least direct gap is 4.52 eV, at a point near k = (0.78, 0.44, 0.22). Spin–orbit coupling, which is left out, may narrow this gap. In our tests on 266 insulators with bismuth, pooled over methods from PBE and r²SCAN to hybrids and G₀W₀, it took 0.45 eV off the gap in the median, and up to 1.7. r²SCAN+rVV10's own gap is 2.13 eV, and its least direct gap is 3.16 eV. Here k is in the reciprocal axes of the conventional cell."]}, "run_times": {"this_calculation": ["PBE0 single point with band energies (10 atoms, 3×3×3 k-mesh, bands at 4 k-points): 54 s on 16 vCPUs (AMD EPYC)."]}}